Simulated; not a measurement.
{"formula": "C5H11GdO8", "space_group": "P2_1/m", "property": "magnetic ordering temperature, exchange couplings and magnons", "method": {"name": "r²SCAN+rVV10 fit to collinear orders' energies, with a classical Monte Carlo", "program": "The DFT code and UppASD 6.0.2", "known_error": "Our tests had too few crystals with such spins to give its error."}, "notes": ["These values belong to the calculated collinear order, which may well not be the real one, and another order would have others.", "The couplings are from the energies of collinear orders, with the relaxed crystal held. 15 runs were made, in cells of up to 100 atoms. The k-meshes have 12 to 24 points.", "The model leaves out anisotropy, which can hold a collinear order against a small gain.", "The Curie–Weiss temperature is much rougher than an ordering temperature, and can have the wrong sign where couplings compete.", "A coupling's neighbours are the number of such pairs that an atom of its first site has, on average.", "With the same couplings, quantum spins S would have mean-field and Curie–Weiss temperatures (S + 1)/S times as large as these classical ones.", "The model leaves out the spins' dipolar energy, which matters where they order at a few kelvin.", "The remaining notes are on the crystal's structure and ground state.", "The gap in r²SCAN+rVV10 is typically 20 to 30% too narrow, by our tests.", "r²SCAN+rVV10 can choose the wrong magnetic order, or give one to a crystal that really has none."], "caution": "Some of these results are doubtful; see the notes after them.", "values": {"curie_temperature_K": null, "mean_field_temperature_K": null, "curie_weiss_temperature_K": -0.42, "model_keeps_the_order": false, "magnon_bandwidth_meV": null, "mean_spins_with_what_they_induce_μB": {"Gd": 7.0}, "chief_couplings": [{"pair": "Gd–Gd", "distance_Å": 5.87, "neighbours": 2, "J_meV": 0.0}, {"pair": "Gd–Gd", "distance_Å": 5.97, "neighbours": 2, "J_meV": 0.0}, {"pair": "Gd–Gd", "distance_Å": 6.57, "neighbours": 2, "J_meV": -0.05}, {"pair": "Gd–Gd", "distance_Å": 8.17, "neighbours": 2, "J_meV": 0.0}]}, "structure": {"cell": {"a": 7.668, "b": 6.57, "c": 9.851, "beta": 109.73}, "sites": [["Gd", "2e", -0.0088, 0.25, 0.2507], ["H", "2e", 0.3922, 0.25, 0.9645], ["H", "2e", 0.4132, 0.25, 0.74], ["H", "2e", 0.8918, 0.25, 0.7213], ["H", "4f", 0.2193, 0.6283, 0.5536], ["H", "4f", 0.21, 0.6283, 0.0563], ["H", "4f", 0.4567, 0.6135, 0.3478], ["H", "4f", 0.4743, 0.6138, 0.8805], ["C", "2e", 0.0448, 0.25, 0.7574], ["C", "2e", 0.2783, 0.25, 0.1306], ["C", "2e", 0.293, 0.25, 0.5148], ["C", "2e", 0.4425, 0.25, 0.0823], ["C", "2e", 0.4607, 0.25, 0.6471], ["O", "2e", 0.7987, 0.25, 0.3939], ["O", "2e", 0.8037, 0.25, 0.0053], ["O", "4f", 0.1266, 0.0813, 0.7769], ["O", "4f", 0.207, 0.0834, 0.1519], ["O", "4f", 0.2201, 0.0835, 0.457]], "relaxed_in": "r²SCAN+rVV10", "starting_structure": "a measured one from the Crystallography Open Database"}, "ground_state": {"method": "r²SCAN+rVV10", "program": "dft", "energy_above_hull_meV_per_atom": 74, "magnetic_order": "ferromagnetic", "kind_of_order_is_decided_in_this_method": false}, "notes_on_the_results": {"notes": ["They are fitted to E = −Σ J e·e over pairs of unit vectors, so a positive J favours parallel spins. There are 6 couplings, out to 8.4 Å, which take in those of longer bonds. Of the couplings, 2 are too small to tell from none, and taken as none. The fit misses the energies by 0.00 meV per spin, where those energies span 0.10 meV per spin. One of the orders lies 0.10 meV per spin below the calculated order.", "All of one atom's couplings add up to: Gd −0.11 meV.", "Cooled in UppASD, the model ends in a spiral or canted state, 0.10 meV per spin below this order. In that state the Gd–Gd pairs at 5.97 Å that are parallel in this order have a mean cosine of 0.00, and the Gd–Gd pairs at 6.57 Å that are parallel in this order have a mean cosine of −1.00.", "In a classical Monte Carlo (UppASD) it is disordered even at a twenty-fifth of the 0.38 K of mean field, so no ordering temperature or magnons are given. Its couplings of over a twentieth of the strongest join the spins only into chains.", "The remaining notes are on the crystal's structure and ground state.", "Its volume ends 5% smaller than in the measured structure from which it began. The calculation leaves out thermal and zero-point expansion.", "The magnetic order is undecided, since the lowest states are too close to rank with confidence."]}, "run_times": {"this_property": ["r²SCAN+rVV10 single point, 15 runs (spin-polarised): from 14 s (50 atoms, 24 k-points) to 38 s (100 atoms, 12 k-points) on 16 vCPUs (AMD EPYC), summing to 6.0 min.", "UppASD, classical Heisenberg Monte Carlo temperature scan with the model's ground state (2 spins and 8 couplings per cell, supercells of some thousands of spins): 20 s on 16 vCPUs (AMD EPYC).", "Together these used 1.7 vCPU-hours."]}}